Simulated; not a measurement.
{"formula": "YPd4As2", "space_group": "Cmmm", "property": "Bader charges", "method": {"name": "r²SCAN, with Bader's analysis of the density", "program": "our DFT code", "known_error": "In our tests on over 100 crystals, our DFT code's and VASP's mean charges of an element differed by 0.01 e in the median, and by about 0.3 e at most, in perchlorates, where our DFT code's match a calculation with all the electrons."}, "notes": ["A Bader charge is not an oxidation state: in a salt it's usually smaller, and in an alloy it also counts how the atoms share the space.", "Our own script averages the atoms' charges, and gives any maximum of the density on a bond between two like atoms of a non-metal or metalloid to those atoms.", "Electrons between the atoms, as in an electride, count as an atom's unless the density has a maximum there."], "caution": "The crystal's structure or ground state is in some doubt; see the notes after the results.", "values": {"mean_charges_e": {"Y": 1.85, "Pd": -0.33, "As": -0.26}, "mean_basin_volumes_Å3": {"Y": 15.7, "Pd": 18.0, "As": 17.6}}, "structure": {"cell": {"a": 4.306, "b": 13.101, "c": 4.35}, "sites": [["Y", "2a", 0, 0, 0], ["Pd", "4i", 0, 0.3235, 0], ["Pd", "4j", 0, 0.1785, 0.5], ["As", "4j", 0, 0.4062, 0.5]], "relaxed_in": "r²SCAN", "starting_structure": "a calculated one from the Alexandria database"}, "ground_state": {"method": "r²SCAN", "program": "our DFT code", "energy_above_hull_meV_per_atom": 80, "magnetic_order": "none"}, "notes_on_the_results": {"notes": ["The remaining notes are on the crystal's structure and ground state.", "Another structure of this formula, one built by analogy with a form of YNi₄As₂, in space group P4_2/mnm, lies 71 meV per atom below the crystal."]}, "run_times": {"this_property": ["Our DFT code, r²SCAN single point with Bader charges (7 atoms, 756 k-points): 51 s on 4 vCPUs (Intel Xeon)."]}}